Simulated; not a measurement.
{"formula": "ZnMoO4", "space_group": "P-1", "property": "phonon spectrum", "method": {"name": "harmonic phonons by finite displacements in r²SCAN", "program": "The DFT code for the forces and phonopy 4.13 for the interpolation, with our own scripts for the force constants and sums", "known_error": "In our tests of r²SCAN on insulators without moments, the highest optical frequency at Γ, without any longitudinal shift, was typically 1.3% from the measured one (91 crystals) and the entropy at 298 K 1.2% (62), with nine in ten within about 6 and 4%, but one soft polar mode was 30% too low."}, "notes": ["The force constants are from frozen waves at 8 distinct wavevectors, on a superlattice that is at least 13 Å across.", "The LO–TO splitting is from Born charges and ε∞ found by perturbation theory with r²SCAN.", "The optical frequencies at Γ are without the shift of the longitudinal modes.", "The sums over the modes are given whether or not the crystal survives to each temperature, and leave out anharmonicity and thermal expansion.", "An instability between the calculated wavevectors could be missed, as could a weak one to a uniform strain.", "The Debye temperature is that of a Debye spectrum with the same mean frequency, and can lie far from the usual one, which rests on the sound waves.", "The dispersion's lines are in the reciprocal axes of the conventional cell, and run from Γ up to the wave that doubles the primitive cell. A point with * is interpolated, which is least sure for the lowest branches, and can make a real mode imaginary. At ζ = 0 the longitudinal modes have their shift for that direction. Only the lowest and the highest modes are listed, and … stands for the rest.", "Wavevectors q are in the reciprocal axes of the conventional cell.", "The remaining notes are on the crystal's structure and ground state.", "In a wide-gap oxide of Ti, V, Nb, Ta, Mo or W, the gap in r²SCAN is typically 0 to 15% below the measured edge of absorption, by our tests."], "structure": {"cell": {"a": 6.955, "b": 8.341, "c": 9.695, "alpha": 96.59, "beta": 107.03, "gamma": 101.72}, "sites": [["Zn", "2i", 0.0321, 0.1144, 0.2875], ["Zn", "2i", 0.2537, 0.6951, 0.91], ["Zn", "2i", 0.4661, 0.3054, 0.512], ["Mo", "2i", 0.0224, 0.2962, 0.625], ["Mo", "2i", 0.3003, 0.3969, 0.1602], ["Mo", "2i", 0.4944, 0.0111, 0.2434], ["O", "2i", 0.0221, 0.123, 0.7143], ["O", "2i", 0.0486, 0.268, 0.143], ["O", "2i", 0.1424, 0.272, 0.4837], ["O", "2i", 0.1519, 0.4805, 0.753], ["O", "2i", 0.235, 0.7011, 0.4613], ["O", "2i", 0.2545, 0.5618, 0.0725], ["O", "2i", 0.2642, 0.8668, 0.7625], ["O", "2i", 0.3398, 0.9048, 0.07], ["O", "2i", 0.3506, 0.1374, 0.3179], ["O", "2i", 0.441, 0.2892, 0.0768], ["O", "2i", 0.4466, 0.4776, 0.3501], ["O", "2i", 0.4498, 0.1345, 0.6462]], "relaxed_in": "r²SCAN", "starting_structure": "a measured one from the Crystallography Open Database"}, "values": {"has_imaginary_modes": false, "highest_frequency_cm-1": 1004, "optical_frequencies_at_gamma_cm-1": [53, 60, 72, 78, 80, 82, 82, 87, 89, 95, 96, 100, 104, 106, 109, 109, 112, 121, 125, 130, 133, 139, 147, 150, 151, 157, 160, 164, 169, 173, 175, 180, 186, 192, 194, 203, 207, 211, 212, 218, 219, 232, 233, 234, 236, 245, 249, 257, 261, 266, 269, 281, 283, 289, 294, 298, 300, 305, 315, 322, 323, 324, 331, 338, 339, 340, 343, 347, 351, 360, 365, 373, 376, 387, 389, 404, 409, 418, 428, 446, 451, 736, 739, 755, 762, 790, 791, 796, 821, 846, 847, 866, 867, 888, 893, 895, 909, 924, 937, 949, 956, 960, 961, 978, 996], "highest_longitudinal_frequency_at_gamma_cm-1": 1004, "frequencies_at_zone_boundary_cm-1": {"q = (0, 0, 1/2)": [34, 38, 45, 51, 63, 64, 74, 77, 78, 82, 84, 89, 94, 98, 98, 106, 106, 111, 112, 114, 115, 121, 126, 131, 138, 144, 145, 158, 158, 163, 166, 167, 173, 174, 186, 193, 194, 195, 201, 205, 213, 218, 220, 225, 228, 229, 241, 241, 249, 253, 257, 259, 266, 269, 281, 286, 290, 292, 297, 303, 314, 315, 319, 327, 328, 333, 333, 339, 341, 342, 346, 352, 357, 365, 375, 378, 389, 391, 404, 408, 424, 427, 448, 450, 735, 738, 756, 770, 792, 792, 816, 836, 843, 846, 865, 866, 885, 896, 896, 915, 940, 943, 956, 957, 961, 978, 980, 1000], "q = (0, 1/2, 1/2)": [43, 48, 53, 55, 59, 66, 70, 74, 75, 76, 86, 90, 91, 98, 99, 100, 106, 111, 111, 121, 122, 126, 128, 134, 144, 149, 153, 158, 159, 161, 163, 164, 174, 178, 183, 188, 196, 197, 204, 204, 210, 210, 217, 223, 227, 232, 238, 242, 244, 247, 255, 257, 261, 278, 281, 288, 292, 294, 298, 301, 304, 309, 322, 323, 331, 331, 332, 336, 342, 345, 348, 353, 363, 364, 367, 378, 383, 394, 403, 412, 422, 433, 451, 456, 736, 742, 756, 776, 790, 804, 817, 823, 838, 845, 868, 870, 888, 895, 900, 915, 935, 939, 953, 958, 958, 976, 988, 1002], "q = (0, 1/2, 0)": [45, 50, 54, 54, 65, 66, 71, 73, 78, 79, 87, 90, 95, 97, 102, 105, 109, 111, 114, 115, 120, 126, 127, 130, 135, 142, 151, 152, 153, 159, 161, 166, 179, 183, 185, 187, 192, 196, 198, 207, 213, 213, 221, 222, 231, 233, 238, 240, 243, 248, 253, 254, 269, 273, 283, 284, 286, 289, 305, 305, 313, 313, 319, 321, 329, 335, 338, 341, 343, 344, 349, 352, 358, 361, 371, 375, 384, 395, 405, 406, 424, 430, 452, 453, 737, 739, 770, 784, 788, 794, 801, 821, 834, 843, 864, 868, 890, 894, 917, 924, 926, 935, 955, 957, 967, 968, 992, 1000], "q = (1/2, 0, 0)": [50, 56, 60, 65, 69, 72, 75, 78, 80, 83, 83, 87, 94, 96, 103, 106, 113, 114, 117, 124, 125, 130, 132, 134, 153, 153, 157, 159, 161, 165, 166, 171, 174, 180, 184, 189, 191, 192, 193, 196, 197, 204, 213, 218, 224, 232, 232, 238, 242, 244, 252, 257, 259, 269, 282, 289, 293, 295, 304, 305, 315, 316, 320, 328, 330, 332, 336, 338, 344, 353, 358, 360, 361, 368, 370, 385, 388, 394, 411, 411, 425, 425, 439, 442, 716, 730, 746, 785, 790, 794, 812, 826, 852, 856, 868, 869, 878, 889, 911, 919, 936, 944, 952, 955, 964, 971, 988, 989], "q = (1/2, 1/2, 1/2)": [53, 57, 65, 68, 72, 73, 79, 80, 81, 86, 87, 91, 95, 101, 101, 106, 111, 114, 118, 120, 124, 130, 138, 141, 147, 147, 160, 161, 162, 164, 166, 170, 175, 179, 181, 182, 188, 189, 198, 198, 198, 201, 216, 220, 225, 225, 229, 233, 234, 244, 250, 252, 265, 268, 283, 286, 302, 304, 307, 308, 311, 316, 318, 324, 326, 330, 331, 348, 348, 352, 357, 358, 363, 364, 381, 384, 388, 389, 410, 415, 426, 426, 439, 448, 720, 727, 746, 758, 794, 808, 813, 821, 839, 840, 862, 880, 885, 897, 914, 922, 928, 940, 957, 958, 964, 979, 986, 988], "q = (1/2, 0, 1/2)": [57, 59, 65, 66, 68, 68, 73, 75, 81, 83, 84, 90, 90, 94, 97, 111, 114, 116, 121, 122, 126, 132, 136, 136, 146, 146, 154, 157, 162, 163, 164, 166, 170, 175, 183, 185, 186, 194, 196, 200, 210, 212, 216, 222, 226, 227, 229, 235, 239, 246, 253, 257, 263, 264, 286, 288, 291, 300, 309, 311, 312, 313, 322, 328, 328, 332, 336, 340, 340, 346, 354, 354, 366, 367, 372, 382, 390, 394, 412, 413, 424, 425, 440, 443, 714, 728, 752, 760, 795, 804, 822, 829, 839, 859, 860, 885, 892, 898, 903, 908, 927, 940, 951, 953, 970, 977, 984, 988], "q = (1/2, 1/2, 0)": [60, 63, 67, 70, 70, 73, 77, 79, 83, 87, 89, 91, 94, 96, 100, 106, 113, 115, 120, 124, 126, 128, 136, 136, 144, 147, 152, 152, 160, 167, 168, 173, 176, 178, 182, 186, 189, 192, 194, 198, 204, 210, 210, 211, 220, 223, 230, 235, 241, 245, 251, 252, 264, 268, 287, 291, 298, 300, 304, 306, 308, 314, 314, 325, 331, 334, 336, 343, 350, 351, 358, 359, 363, 364, 371, 384, 391, 392, 409, 414, 424, 426, 440, 447, 716, 731, 754, 759, 795, 802, 806, 818, 839, 853, 861, 882, 884, 892, 913, 915, 931, 940, 951, 962, 966, 980, 988, 989]}, "dispersion_cm-1": {"(ζ, 0, 0)": {"ζ = 0": [0, 0, 0, 53, 60, 72, 78, 80, 82, 82, 87, 89, 95, 96, 100, 104, 106, "…", 956, 961, 969, 978, 997], "ζ = 1/4*": [30, 32, 58, 61, 66, 71, 74, 78, 80, 81, 88, 89, 93, 96, 102, "…", 957, 963, 970, 982, 995], "ζ = 1/2": [50, 56, 60, 65, 69, 72, 75, 78, 80, 83, 83, 87, 94, 96, 103, "…", 955, 964, 971, 988, 989]}, "(0, ζ, 0)": {"ζ = 0": [0, 0, 0, 53, 60, 72, 78, 80, 82, 82, 87, 90, 95, 96, 100, 104, 106, "…", 957, 961, 978, 990, 1000], "ζ = 1/4*": [26, 27, 51, 58, 61, 69, 72, 76, 78, 80, 84, 91, 94, 96, 101, "…", 957, 962, 975, 991, 1000], "ζ = 1/2": [45, 50, 54, 54, 65, 66, 71, 73, 78, 79, 87, 90, 95, 97, 102, "…", 957, 967, 968, 992, 1000]}, "(0, 0, ζ)": {"ζ = 0": [0, 0, 0, 53, 60, 72, 78, 80, 82, 82, 87, 89, 95, 96, 100, 104, 106, "…", 960, 961, 978, 978, 1001], "ζ = 1/4*": [21, 22, 41, 52, 59, 66, 73, 78, 80, 83, 87, 90, 92, 97, 103, "…", 959, 961, 978, 980, 1000], "ζ = 1/2": [34, 38, 45, 51, 63, 64, 74, 77, 78, 82, 84, 89, 94, 98, 98, "…", 957, 961, 978, 980, 1000]}}, "density_of_states": {"bin_width_cm-1": 100, "percent_of_modes": [13, 23, 18, 18, 6, 0, 0, 5, 8, 9, 0]}, "mean_frequency_cm-1": 369, "mean_frequency_by_element_cm-1": {"Zn": 172, "Mo": 297, "O": 436}, "debye_temperature_of_the_mean_frequency_K": 707, "widest_gap_cm-1": 250, "branch_groups": [{"branches": 84, "range_cm-1": [0, 464], "kinetic_energy_percent": {"O": 61, "Zn": 21, "Mo": 17}}, {"branches": 24, "range_cm-1": [714, 1004], "kinetic_energy_percent": {"O": 86, "Mo": 14}}], "zero_point_energy_meV_per_atom": 68.6, "vibrational_free_energy_meV_per_atom": {"50 K": 68, "100 K": 66, "200 K": 54, "298 K": 35, "600 K": -60, "1000 K": -241}, "vibrational_entropy_J_per_K_mol_atoms": {"50 K": 2.1, "100 K": 6.7, "200 K": 15.5, "298 K": 22.4, "600 K": 37.1, "1000 K": 49.1}, "isochoric_heat_capacity_J_per_K_mol_atoms": {"50 K": 4.1, "100 K": 9.6, "200 K": 15.7, "298 K": 18.8, "600 K": 22.7, "1000 K": 24.1}, "isochoric_specific_heat_at_298_K_J_per_g_K": 0.501, "mean_on_site_force_constant_N_per_m": {"Zn": 139, "Mo": 960, "O": 262}, "rms_displacement_along_one_axis_at_298_K_Å": {"Zn": 0.093, "Mo": 0.085, "O": 0.123}, "rms_displacement_along_one_axis_at_0_K_Å": {"Zn": 0.044, "Mo": 0.036, "O": 0.066}, "rms_displacement_by_axis_at_298_K_Å": {"Zn": {"a": 0.091, "b": 0.092, "c": 0.097}, "Mo": {"a": 0.08, "b": 0.086, "c": 0.086}, "O": {"a": 0.119, "b": 0.125, "c": 0.122}}}, "measured": ["Measured on ZnMoO4 (P2/c): highest zone-centre phonon 878 cm⁻¹ (powder, FT-Raman).", "Measured: standard entropy 133.72 J/(mol K), or 22.287 J/(K·mol of atoms).", "Measured: standard entropy 133.72 J/(mol K)."], "ground_state": {"method": "r²SCAN", "program": "dft", "energy_above_hull_meV_per_atom": 0, "magnetic_order": "none"}, "notes_on_the_results": {"notes": ["The zone's boundary is listed only where a wave doubles the cell. The softest mode there has 40% of its kinetic energy on Mo, 31% on Zn and 30% on O, and moves the atoms mostly along a. O moves furthest."]}, "run_times": {"this_property": ["r²SCAN single point, 487 runs: from 14 s (36 atoms, 32 k-points) to 73 s (72 atoms, 16 k-points) on 16 vCPUs (AMD EPYC), summing to 5.5 h.", "r²SCAN DFPT permittivity and Born charges with their ground state (36 atoms, 24 k-points, further k-points of its own for the field's response): 34 s on 16 vCPUs (AMD EPYC).", "phonopy, phonon spectrum and thermal properties from given force constants (36 atoms): 16 s on 4 vCPUs (AMD EPYC).", "phonopy, phonon density of states from given force constants (36 atoms): 6 s on 4 vCPUs (AMD EPYC).", "phonopy, phonon dispersion from given force constants (36 atoms): 2 s on 4 vCPUs (AMD EPYC).", "Together these used 88 vCPU-hours."]}}